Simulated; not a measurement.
{"formula": "TiSn2O4", "space_group": "P4_2/mbc", "property": "electric field gradients and quadrupole couplings", "method": {"name": "r²SCAN", "program": "dft", "known_error": "In our tests on 74 crystals, 83 quadrupole couplings of various elements lay typically 10% from the measured ones, and within 25% four times in five, though small ones can be far off."}, "notes": ["The gradients are for atoms at rest. Vzz is the tensor's principal value of largest size. A coupling is the size of eQVzz/h, for the isotope's tabulated quadrupole moment Q (Stone, IAEA, INDC(NDS)-0833, 2021). A site's number counts its element's sites in the structure's order.", "Spin–orbit coupling is left out, which can move the gradients at and beside Sn. In our tests it moved some heavy elements' by next to nothing, and Bi's in Bi₂Se₃ by over half.", "The remaining notes are on the crystal's structure and ground state.", "The gap in r²SCAN is typically 20 to 30% too narrow, by our tests."], "structure": {"cell": {"a": 8.533, "c": 5.923}, "sites": [["Ti", "4d", 0, 0.5, 0.25], ["Sn", "8h", 0.148, 0.1633, 0], ["O", "8g", 0.3366, 0.8366, 0.25], ["O", "8h", 0.0979, 0.6192, 0]], "relaxed_in": "r²SCAN", "starting_structure": "a calculated one from the Materials Project"}, "values": {"sites": {"Ti": {"Vzz_1e21_V_per_m2": 1.87, "asymmetry": 0.42, "Vzz_axis": "at right angles to c", "isotope": "49Ti", "quadrupole_coupling_size_MHz": 11.2, "highest_NQR_line_MHz": 2.35}, "Sn": {"Vzz_1e21_V_per_m2": -23.3, "asymmetry": 0.37}, "O1": {"Vzz_1e21_V_per_m2": -4.82, "asymmetry": 0.74, "isotope": "17O", "quadrupole_coupling_size_MHz": 2.98, "highest_NQR_line_MHz": 0.824}, "O2": {"Vzz_1e21_V_per_m2": 3.41, "asymmetry": 0.79, "isotope": "17O", "quadrupole_coupling_size_MHz": 2.11, "highest_NQR_line_MHz": 0.578}}}, "ground_state": {"method": "r²SCAN", "program": "dft", "energy_above_hull_meV_per_atom": 22, "magnetic_order": "none"}, "run_times": {"this_property": ["r²SCAN single point with electric field gradients (28 atoms, 90 k-points): 20 s on 4 vCPUs (AMD EPYC)."]}}